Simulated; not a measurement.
{"formula": "Cu2HgGeSe2S2", "space_group": "C2", "property": "refractive index and optical absorption", "method": {"name": "r²SCAN by independent particles, moved to HSE06's gap, without excitons, local fields, phonons or spin–orbit coupling", "program": "dft"}, "notes": ["Optical spectrum by independent particles, in the DFT code with r²SCAN, without excitons, local fields, phonons or spin–orbit coupling. Every transition is moved up by 0.70 eV, which makes the least direct gap 0.76 eV, as in HSE06. That is also its band gap.", "The remaining notes are on the crystal's structure and ground state.", "The ground state's two gaps alone don't show whether spin–orbit coupling has inverted the bands.", "r²SCAN puts Cu's and Ag's filled d levels too high, so such a compound's gap is typically 0.6 to 1.1 eV too narrow, and can close."], "caution": "Some of these results are doubtful; see the notes after them.", "values": {"refractive_index_at_589_nm": null, "onset_of_direct_absorption_at_1_per_μm_eV": null}, "structure": {"cell": {"a": 12.109, "b": 5.641, "c": 5.655, "beta": 117.1}, "sites": [["Cu", "4c", 0.2503, 0, 0.28], ["Hg", "2a", 0, 0.5022, 0], ["Ge", "2b", 0, 0.0176, 0.5], ["Se", "4c", 0.1397, 0.7804, 0.8653], ["S", "4c", 0.1323, 0.234, 0.4038]], "relaxed_in": "r²SCAN", "starting_structure": "a calculated one from the Open Quantum Materials Database"}, "ground_state": {"method": "r²SCAN", "program": "dft", "energy_above_hull_meV_per_atom": 19, "magnetic_order": "none"}, "notes_on_the_results": {"notes": ["The unshifted direct gap is under 0.15 eV. The dipoles grow as one over that gap, and a shift doesn't shrink them, so the absorption near the edge can be far too high. So none of the figures in these notes is given as a value.", "The transition across r²SCAN's least direct gap, at Γ, is allowed: its Kane energy 2|p|²/m is 1.44 eV, as a mean over polarisations. Another strong one lies only 0.07 eV higher, and isn't counted.", "Averaged over polarisations, absorption reaches 1 per μm (10⁴ cm⁻¹) at 0.77 eV, which is 0.01 eV above the band gap of 0.76 eV, and 10 per μm at 1.82 eV. At 589 nm (2.10 eV) it is 14 per μm.", "Some polarisation reaches 1 per μm at 0.76 eV, and at 0.84 eV all of them do, a spread of 0.08 eV. The first polarisation lies at 53° from c and the last at 26° from a, 89° apart.", "Up to 8 eV, the mean ε₂ has peaks of 7.7 at 2.5 eV and 9.4 at 4.7 eV.", "With the ions held, the mean permittivity is 10.31 in the static limit, for a long-wave index of 3.21 and a birefringence of 0.161. At 589 nm the mean refractive index is 3.43 (3.35 at 3° from c, 3.38 along b and 3.53 nearly perpendicular to the bc plane), with a birefringence of 0.180. That photon's energy lies above the direct gap, so the index there is the real part of a complex one, and can change fast with the wavelength. The mean index doesn't rise from 656 nm to 486, where it is 3.34 and 3.05, so it has no Abbe number.", "Sunlight (AM1.5G) offers 57.1 mA/cm² above the band gap of 0.76 eV, of which a film 500 nm thick on a mirror, with no reflection at its front, absorbs 55.9. With only the radiative loss of a perfect absorber with that gap, the film's efficiency would be 24.6%.", "The shift exceeds the gap that it corrects, so the strength of the absorption near the edge is uncertain. If p, d or f levels of Hg form a band edge, spin–orbit coupling mixes them, which can shrink the spread between polarisations."], "on_the_method": {"known_error": "Our tests don't cover a spectrum that fails its checks."}}, "run_times": {"this_property": ["HSE06 single point with band energies, 2 runs (8 atoms, 5×5×5 k-mesh): 2.2 min (bands at 5 k-points) and 3.5 min (bands at 1 k-point) on 16 vCPUs.", "HSE06 single point (8 atoms, 5×5×5 k-mesh): 2.5 min on 16 vCPUs (Intel Xeon).", "r²SCAN single point with independent-particle optics, 2 runs (8 atoms, 360 k-points): 66 s (1 k-point for the optics, 11 empty bands) and 9.8 min (34 empty bands) on 4 vCPUs (AMD EPYC).", "Together these used 2.9 vCPU-hours."]}}